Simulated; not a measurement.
{"material": "amorphous SiO₂/largely crystalline HfO₂ with an oxide layer of 75% Ti and 25% Pm", "family": "dipole layers between amorphous silica and largely crystalline hafnia", "design": {"dopant": "Ti", "codopant": "Pm", "share": 25}, "added_cations_1e14_per_cm2": {"Pm": 1.81, "Ti": 5.44}, "method": "Learned potentials made this structure. NEP89 quenched the two films, and PET-MAD relaxed them, and then, with every mass set to 25 u, melted the middle of the stack at 5000 K, held it at 3200 K for 4.5 ps, cooled it to 1400 K in 9 ps and then to 100 K, and relaxed it. r²SCAN in our DFT code at 500 eV (PAW, Γ point, dipole correction) then relaxed it for up to 12 steps, towards 0.12 eV/Å. Atoms tagged 0 stayed where the potentials put them, and those tagged 2 moved as one body. The undoped stacks' and crystalline oxides' values were calculated beforehand in our DFT code, with the same PAW files. A threshold shift is the vacuum step of a blank, which is the same stack with a layer of HfO₂, less this stack's. The learned potential is poor for open 4f shells, so it melted La in place of Pm, and only the DFT relaxation tells the two apart. There Pm is trivalent, with its 4f electrons held in the core, so their levels are left out of the gap.", "check_against_measurements": "This method missed its check: for six elements, differences between mean shifts were 0.32 V off, where 0.25 was allowed and predicting no change gives 0.44. That supports a large change's direction, and not its size. The other quantities are unchecked. No measured shift was compared for Pm. Measured with Ti alone, in other stacks: about +0.25 V for 1 nm of its oxide (Maeng et al., Applied Physics Letters 96, 082905, 2010).", "limits": "There is no silicon channel, gate metal or fixed charge, and the layer was put at the interface by hand. The potentials have no explicit long-range electrostatics. PET-MAD's energies favour large dipoles more than r²SCAN's do, so it probably exaggerates differences between layers. The slab's free faces can set its gap. The melt's height is fixed by an assumed volume for each oxide, which the added thickness mostly repeats.", "note": "This is one small glass. Its step scatters from glass to glass by 0.6 to 1.2 V, depending on the layer, so only the mean of many is a prediction. A state's shares are as our DFT code divides it among the atoms, and another division would give other shares.", "caution": "Some of these results are doubtful; see the notes after them.", "zero_of_the_shifts": "The blank only adds HfO₂ to HfO₂, which should shift nothing, yet its vacuum step lies 0.26 ± 0.05 V from that of the stack with no layer, for an unknown cause. So the zero of these shifts is unsure by about that much, and those from the blank were mostly more negative than the measured ones. This layer's mean shift is negative from the blank and positive from the stack with no layer, so the calculation doesn't show which way it moves a threshold.", "threshold_shift_of_all_cells_V": {"mean": -0.133, "standard_error": 0.073, "cells": 127, "mean_from_the_stack_with_no_layer": 0.135}, "r2SCAN": {"vacuum_step_hafnia_less_silica_eV": -1.113, "slab_gap_eV": 3.522, "highest_filled_state_shares": {"O": 0.95, "Si": 0.01, "Hf": 0.03, "Pm": 0.0, "Ti": 0.01}, "lowest_empty_state_shares": {"O": 0.18, "Si": 0.0, "Hf": 0.03, "Pm": 0.0, "Ti": 0.78}, "threshold_shift_V": 0.317, "largest_force_left_eV_per_angstrom": 0.076, "dopants": {"Pm": {"effective_coordination_number": 5.65, "oxygen_bond_angstrom": 2.408, "share_of_its_oxygens_on_Si": 0.33, "share_of_its_oxygens_on_Hf": 0.58}, "Ti": {"effective_coordination_number": 4.4, "oxygen_bond_angstrom": 1.882, "share_of_its_oxygens_on_Si": 0.42, "share_of_its_oxygens_on_Hf": 0.62}}, "Si_O_Si_bridges": 40, "oxygens_on_one_Si": 16, "O_O_bonds": 0}, "structure_from_the_learned_potentials": {"cell_angstrom": [10.5, 10.5, 29.0], "elements": "O Si O O Si O O O Si O O O Si Si O O Si O O Si Si Si O O O O O O O Si Si O O Si O Si Si O Si O O O O O O O Si O O Si O Si O Si O Si O O O Si O O O Si O O Si Si O O O O O O Hf O O Hf O Hf O Hf O O Hf O O O O O O Hf O O Hf Hf O O Hf O Hf O O O O O O Hf Hf Hf O Hf O Hf Hf O Hf O O O O Hf O O O Hf Hf O O Hf O O O Hf O O Hf O O O Hf O O O O O Pm O Ti O Ti O O O O Ti O Ti O O Ti O Pm Ti O O O", "tags": "11101001111001111000000001101101110011010000100011111010011010010000101122212222121121212211212111112211211111222112112211221221122212111222122111111111111111111111111", "positions_angstrom": [[8.966, 6.47, 12.894], [9.363, 10.18, 11.978], [6.002, 6.189, 9.157], [5.727, 4.44, 7.347], [3.889, 9.446, 13.346], [9.86, 3.636, 5.948], [4.069, 10.345, 7.686], [7.925, 7.691, 10.585], [0.622, 3.431, 10.897], [6.84, 3.728, 9.599], [3.134, 8.177, 12.662], [3.89, 1.062, 5.344], [5.192, 7.603, 6.132], [4.939, 1.316, 11.665], [0.765, 4.482, 9.658], [3.262, 5.636, 9.064], [1.616, 5.816, 9.239], [2.062, 2.992, 5.696], [9.553, 6.292, 6.105], [6.739, 4.906, 8.505], [4.602, 10.347, 6.141], [10.162, 10.208, 6.573], [0.714, 2.523, 7.884], [4.682, 3.587, 5.259], [3.867, 2.398, 7.602], [8.447, 9.029, 12.8], [0.38, 10.191, 12.552], [0.279, 1.008, 5.776], [8.664, 1.94, 9.189], [8.552, 8.678, 9.44], [3.622, 2.554, 5.982], [1.553, 6.787, 10.541], [4.772, 10.286, 12.253], [7.974, 7.544, 12.212], [6.201, 0.14, 6.308], [4.479, 6.776, 8.975], [9.9, 6.084, 14.203], [0.552, 1.896, 10.302], [4.22, 1.172, 8.628], [3.962, 1.286, 10.244], [7.399, 4.626, 5.371], [4.439, 8.884, 5.434], [8.222, 4.952, 7.818], [5.248, 6.187, 5.337], [5.923, 1.39, 8.645], [1.017, 6.368, 7.813], [5.783, 4.693, 5.755], [9.318, 7.638, 8.441], [6.488, 7.064, 12.652], [5.771, 5.579, 12.784], [1.137, 1.801, 14.154], [1.076, 0.154, 13.96], [8.725, 1.126, 12.193], [8.778, 4.847, 6.272], [2.665, 10.293, 13.959], [7.301, 9.563, 6.811], [8.658, 9.953, 6.032], [9.823, 3.603, 11.939], [4.847, 8.782, 14.49], [10.303, 7.266, 7.197], [9.685, 7.131, 15.388], [10.142, 0.188, 8.127], [4.367, 7.405, 7.502], [7.048, 2.112, 9.534], [7.586, 9.566, 8.414], [0.325, 8.695, 6.543], [10.347, 1.604, 8.895], [0.586, 2.57, 6.268], [6.781, 4.364, 12.439], [6.732, 8.081, 6.409], [9.374, 9.716, 10.406], [4.185, 7.811, 10.165], [8.785, 9.498, 21.726], [5.286, 6.775, 21.925], [1.787, 8.249, 23.311], [8.954, 7.94, 17.931], [3.528, 1.854, 23.735], [0.032, 0.413, 22.205], [5.279, 4.246, 21.729], [0.033, 5.662, 22.212], [7.265, 4.301, 16.258], [5.288, 8.248, 23.316], [5.256, 5.683, 18.216], [6.522, 1.715, 11.098], [7.034, 0.411, 22.212], [3.743, 8.094, 19.43], [7.032, 1.851, 23.74], [1.744, 0.229, 18.153], [0.036, 9.544, 23.678], [1.784, 6.775, 21.923], [8.898, 5.411, 18.134], [8.742, 4.029, 19.633], [1.782, 1.525, 21.919], [1.853, 2.706, 17.95], [8.78, 2.998, 23.316], [1.778, 9.3, 19.558], [3.526, 0.109, 20.061], [6.647, 7.462, 16.354], [6.961, 1.493, 18.285], [3.825, 7.02, 16.571], [1.78, 2.997, 23.312], [7.039, 9.545, 23.688], [10.43, 2.157, 16.383], [3.471, 1.602, 16.232], [3.535, 7.105, 23.735], [0.01, 8.122, 19.914], [3.472, 5.421, 20.03], [5.268, 4.127, 19.561], [10.492, 1.482, 18.318], [0.984, 3.914, 13.648], [0.032, 1.85, 23.736], [3.534, 5.662, 22.21], [8.785, 6.775, 21.924], [3.577, 1.438, 18.327], [1.821, 4.031, 19.607], [8.783, 1.528, 21.923], [0.065, 6.696, 18.476], [6.881, 8.117, 19.353], [3.538, 9.547, 23.687], [0.037, 7.102, 23.739], [0.039, 2.896, 19.771], [8.791, 9.288, 19.562], [5.291, 9.496, 21.73], [5.284, 1.524, 21.926], [5.259, 2.748, 17.946], [8.787, 8.249, 23.313], [7.033, 5.66, 22.213], [0.062, 5.413, 20.09], [1.724, 7.858, 18.099], [3.533, 0.411, 22.209], [7.023, 4.293, 23.69], [1.79, 9.496, 21.726], [8.808, 0.116, 18.019], [5.28, 2.999, 23.315], [7.09, 5.415, 20.024], [10.481, 0.122, 20.038], [5.305, 9.37, 19.66], [8.774, 4.248, 21.732], [7.037, 7.101, 23.741], [1.78, 4.246, 21.729], [7.168, 6.518, 18.11], [0.025, 4.293, 23.686], [3.529, 4.296, 23.687], [3.553, 2.883, 19.807], [1.858, 3.632, 11.894], [5.286, 0.145, 18.122], [8.797, 9.155, 15.796], [7.878, 2.672, 14.133], [8.482, 3.124, 15.974], [1.78, 5.426, 18.115], [8.04, 2.864, 12.429], [5.304, 5.563, 14.391], [4.759, 2.268, 12.94], [9.71, 4.484, 14.725], [6.97, 2.902, 19.817], [3.3, 6.621, 18.296], [4.369, 5.634, 11.953], [1.816, 2.364, 15.981], [0.227, 10.013, 15.162], [0.898, 5.896, 13.571], [3.178, 6.938, 11.427], [8.688, 2.708, 18.033], [5.351, 2.952, 15.132], [5.138, 7.203, 15.379], [7.081, 0.123, 20.05], [7.185, 1.637, 16.248], [2.283, 3.879, 15.202]]}, "structure_after_r2SCAN": {"cell_angstrom": [10.5, 10.5, 29.0], "elements": "O Si O O Si O O O Si O O O Si Si O O Si O O Si Si Si O O O O O O O Si Si O O Si O Si Si O Si O O O O O O O Si O O Si O Si O Si O Si O O O Si O O O Si O O Si Si O O O O O O Hf O O Hf O Hf O Hf O O Hf O O O O O O Hf O O Hf Hf O O Hf O Hf O O O O O O Hf Hf Hf O Hf O Hf Hf O Hf O O O O Hf O O O Hf Hf O O Hf O O O Hf O O Hf O O O Hf O O O O O Pm O Ti O Ti O O O O Ti O Ti O O Ti O Pm Ti O O O", "tags": "11101001111001111000000001101101110011010000100011111010011010010000101122212222121121212211212111112211211111222112112211221221122212111222122111111111111111111111111", "positions_angstrom": [[9.018, 6.726, 13.066], [9.364, 10.282, 11.926], [6.007, 6.192, 9.161], [5.727, 4.44, 7.347], [3.978, 9.525, 13.264], [9.86, 3.636, 5.948], [4.069, 10.345, 7.686], [7.965, 7.71, 10.629], [0.68, 3.465, 10.797], [6.84, 3.701, 9.556], [3.316, 8.143, 12.701], [3.89, 1.062, 5.344], [5.192, 7.603, 6.132], [4.971, 1.399, 11.614], [0.765, 4.502, 9.562], [3.268, 5.642, 9.058], [1.63, 5.838, 9.223], [2.062, 2.992, 5.696], [9.553, 6.292, 6.105], [6.739, 4.906, 8.505], [4.602, 10.347, 6.141], [10.162, 10.208, 6.573], [0.714, 2.523, 7.884], [4.682, 3.587, 5.259], [3.867, 2.398, 7.602], [8.416, 9.187, 12.802], [0.411, 10.213, 12.404], [0.279, 1.008, 5.776], [8.677, 1.947, 9.177], [8.551, 8.683, 9.437], [3.622, 2.554, 5.982], [1.552, 6.812, 10.517], [4.792, 10.355, 12.126], [7.988, 7.67, 12.258], [6.201, 0.14, 6.308], [4.479, 6.776, 8.975], [10.111, 6.222, 14.191], [0.578, 1.906, 10.285], [4.22, 1.172, 8.628], [3.961, 1.378, 10.224], [7.399, 4.626, 5.371], [4.439, 8.884, 5.434], [8.222, 4.952, 7.818], [5.248, 6.187, 5.337], [5.926, 1.364, 8.618], [1.017, 6.368, 7.813], [5.783, 4.693, 5.755], [9.318, 7.638, 8.441], [6.496, 7.16, 12.699], [5.843, 5.603, 12.614], [1.243, 1.878, 13.867], [1.125, 0.23, 13.78], [8.795, 1.247, 12.163], [8.778, 4.847, 6.272], [2.694, 10.316, 13.818], [7.301, 9.563, 6.811], [8.658, 9.953, 6.032], [9.901, 3.704, 11.841], [5.038, 9.023, 14.381], [10.303, 7.266, 7.197], [10.137, 7.176, 15.479], [10.142, 0.188, 8.127], [4.367, 7.405, 7.502], [7.053, 2.094, 9.488], [7.586, 9.566, 8.414], [0.325, 8.695, 6.543], [10.347, 1.604, 8.895], [0.586, 2.57, 6.268], [6.937, 4.551, 12.098], [6.732, 8.081, 6.409], [9.33, 9.772, 10.378], [4.169, 7.843, 10.134], [8.95, 9.609, 21.304], [5.45, 6.886, 21.503], [1.951, 8.36, 22.889], [9.022, 7.966, 17.596], [3.692, 1.964, 23.313], [0.197, 0.524, 21.783], [5.443, 4.357, 21.306], [0.197, 5.773, 21.79], [7.37, 4.526, 16.192], [5.452, 8.359, 22.893], [5.388, 5.792, 17.834], [6.559, 1.721, 11.049], [7.198, 0.522, 21.79], [3.887, 8.204, 19.02], [7.196, 1.962, 23.318], [1.901, 0.314, 17.733], [0.2, 9.655, 23.256], [1.948, 6.886, 21.501], [9.151, 5.429, 17.707], [8.937, 4.124, 19.249], [1.947, 1.636, 21.497], [2.022, 2.774, 17.6], [8.944, 3.109, 22.894], [1.948, 9.371, 19.12], [3.674, 0.209, 19.655], [6.899, 7.535, 15.899], [7.086, 1.585, 17.953], [4.058, 7.122, 16.157], [1.944, 3.108, 22.89], [7.203, 9.656, 23.266], [10.57, 2.386, 16.054], [3.673, 1.705, 15.894], [3.7, 7.216, 23.313], [0.187, 8.227, 19.412], [3.622, 5.544, 19.621], [5.418, 4.233, 19.165], [10.655, 1.565, 17.939], [1.05, 4.004, 13.475], [0.196, 1.961, 23.314], [3.698, 5.773, 21.788], [8.949, 6.886, 21.502], [3.737, 1.527, 17.993], [1.976, 4.158, 19.197], [8.947, 1.639, 21.501], [0.25, 6.796, 17.936], [6.982, 8.184, 18.897], [3.702, 9.658, 23.264], [0.201, 7.213, 23.317], [0.219, 2.989, 19.385], [8.927, 9.349, 19.16], [5.455, 9.606, 21.308], [5.448, 1.635, 21.504], [5.395, 2.851, 17.569], [8.951, 8.36, 22.891], [7.197, 5.771, 21.791], [0.261, 5.534, 19.646], [1.923, 7.953, 17.642], [3.697, 0.522, 21.787], [7.188, 4.404, 23.267], [1.954, 9.607, 21.303], [8.944, 0.13, 17.56], [5.444, 3.11, 22.892], [7.284, 5.514, 19.577], [10.609, 0.224, 19.616], [5.473, 9.43, 19.248], [8.938, 4.358, 21.309], [7.202, 7.212, 23.318], [1.944, 4.357, 21.307], [7.359, 6.49, 17.646], [0.19, 4.404, 23.264], [3.693, 4.407, 23.264], [3.715, 2.998, 19.442], [1.944, 3.719, 11.742], [5.445, 0.245, 17.737], [8.929, 9.158, 15.602], [7.891, 3.015, 13.949], [8.612, 3.342, 15.789], [1.991, 5.506, 17.655], [8.094, 3.006, 12.255], [5.421, 5.467, 14.205], [4.842, 2.371, 12.871], [9.827, 4.633, 14.618], [7.109, 3.008, 19.445], [3.485, 6.714, 17.88], [4.444, 5.668, 11.791], [2.005, 2.428, 15.662], [0.259, 10.177, 15.005], [1.018, 5.997, 13.404], [3.189, 6.961, 11.405], [8.842, 2.732, 17.732], [5.483, 3.081, 15.011], [5.358, 7.304, 14.978], [7.252, 0.21, 19.642], [7.317, 1.843, 15.937], [2.445, 3.956, 14.924]]}, "notes_on_the_results": {"known_limit": "Where our DFT code holds a lanthanide's 4f shell in the core, it uses pslibrary's PAW files with an added f projector. That projector was set by agreement with VASP, so a repeat in VASP isn't wholly independent. "}, "run_times": ["melt and quench of 2 cells with the learned potential PET-MAD, 64 runs (167 atoms): 2,032 to 8,424 s each on 4 vCPUs (AMD EPYC, Intel Xeon).", "r²SCAN relaxation in our DFT code, 128 runs (167 atoms): 123 to 1,285 s each on 16 vCPUs (AMD EPYC, Intel Xeon).", "HSE06 single point in our DFT code, 4 runs (167 atoms): 502 to 1,219 s each on 16 vCPUs (AMD EPYC, Intel Xeon)."]}